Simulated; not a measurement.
{"formula": "FePt2Al4", "space_group": "R-3m", "property": "Bader charges", "method": {"name": "r²SCAN, with Bader's analysis of the density", "program": "our DFT code", "known_error": "In our tests on over 100 crystals, our DFT code's and VASP's mean charges of an element differed by 0.01 e in the median, and by about 0.3 e at most, in perchlorates, where our DFT code's match a calculation with all the electrons."}, "notes": ["A Bader charge is not an oxidation state: in a salt it's usually smaller, and in an alloy it also counts how the atoms share the space.", "Our own script averages the atoms' charges, and gives any maximum of the density on a bond between two like atoms of a non-metal or metalloid to those atoms.", "Electrons between the atoms, as in an electride, count as an atom's unless the density has a maximum there.", "The values leave out spin–orbit coupling.", "The remaining notes are on the crystal's structure and ground state.", "r²SCAN puts the magnetic metals Cr, Fe and Co too low in energy beside many of their compounds, so one that has been made can seem unstable, most of all where that element is among its competing phases.", "A non-collinear magnetic order, of which none was calculated, may be lower.", "r²SCAN can give a metal moments that are too large, or that the real one lacks, and can choose the wrong order."], "caution": "The crystal's structure or ground state is in some doubt; see the notes after the results.", "structure": {"cell": {"a": 4.213, "c": 20.427}, "sites": [["Fe", "3a", 0, 0, 0], ["Pt", "6c", 0, 0, 0.252], ["Al", "6c", 0, 0, 0.1284], ["Al", "6c", 0, 0, 0.3795]], "relaxed_in": "r²SCAN", "starting_structure": "a guess, made by putting other elements into another crystal's structure, and relaxing or resizing it with learned potentials"}, "values": {"mean_charges_e": {"Fe": -0.34, "Pt": -3.83, "Al": 2.0}, "mean_basin_volumes_Å3": {"Fe": 13.9, "Pt": 33.2, "Al": 6.1}}, "ground_state": {"method": "r²SCAN", "program": "our DFT code", "energy_above_hull_meV_per_atom": 3, "magnetic_order": "antiferromagnetic"}, "notes_on_the_results": {"notes": ["The remaining notes are on the crystal's structure and ground state.", "In its magnetic order, a distortion strains the crystal by up to 2.2% and shifts atoms by up to 0.07 Å, which is averaged out in the structure that is given."]}, "run_times": {"this_property": ["Our DFT code, r²SCAN single point with Bader charges (14 atoms, 800 k-points, spin-polarised): 2.0 min on 16 vCPUs (AMD EPYC)."]}}